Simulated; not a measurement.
{"material": "amorphous SiO₂/largely crystalline HfO₂ with an oxide layer of 75% Ta and 25% Pm", "family": "dipole layers between amorphous silica and largely crystalline hafnia", "design": {"dopant": "Pm", "codopant": "Ta", "share": 75}, "added_cations_1e14_per_cm2": {"Pm": 1.81, "Ta": 5.44}, "method": "Learned potentials made this structure. NEP89 quenched the two films, and PET-MAD relaxed them, and then, with every mass set to 25 u, melted the middle of the stack at 5000 K, held it at 3200 K for 4.5 ps, cooled it to 1400 K in 9 ps and then to 100 K, and relaxed it. r²SCAN in our DFT code at 500 eV (PAW, Γ point, dipole correction) then relaxed it for up to 12 steps, towards 0.12 eV/Å. Atoms tagged 0 stayed where the potentials put them, and those tagged 2 moved as one body. The undoped stacks' and crystalline oxides' values were calculated beforehand in our DFT code, with the same PAW files. A threshold shift is the vacuum step of a blank, which is the same stack with a layer of HfO₂, less this stack's. The learned potential is poor for open 4f shells, so it melted La in place of Pm, and only the DFT relaxation tells the two apart. There Pm is trivalent, with its 4f electrons held in the core, so their levels are left out of the gap.", "check_against_measurements": "This method missed its check: for six elements, differences between mean shifts were 0.32 V off, where 0.25 was allowed and predicting no change gives 0.44. That supports a large change's direction, and not its size. The other quantities are unchecked. No measured shift was compared for Pm.", "limits": "There is no silicon channel, gate metal or fixed charge, and the layer was put at the interface by hand. The potentials have no explicit long-range electrostatics. PET-MAD's energies favour large dipoles more than r²SCAN's do, so it probably exaggerates differences between layers. The slab's free faces can set its gap. The melt's height is fixed by an assumed volume for each oxide, which the added thickness mostly repeats.", "note": "This is one small glass. Its step scatters from glass to glass by 0.6 to 1.2 V, depending on the layer, so only the mean of many is a prediction. A state's shares are as our DFT code divides it among the atoms, and another division would give other shares.", "caution": "Some of these results are doubtful; see the notes after them.", "zero_of_the_shifts": "The blank only adds HfO₂ to HfO₂, which should shift nothing, yet its vacuum step lies 0.26 ± 0.05 V from that of the stack with no layer, for an unknown cause. So the zero of these shifts is unsure by about that much, and those from the blank were mostly more negative than the measured ones. This layer's mean shift is negative from the blank and positive from the stack with no layer, so the calculation doesn't show which way it moves a threshold.", "threshold_shift_of_all_cells_V": {"mean": -0.23, "standard_error": 0.068, "cells": 128, "mean_from_the_stack_with_no_layer": 0.035}, "r2SCAN": {"vacuum_step_hafnia_less_silica_eV": -1.185, "slab_gap_eV": 3.798, "highest_filled_state_shares": {"O": 0.95, "Si": 0.0, "Hf": 0.05, "Ta": 0.0, "Pm": 0.0}, "lowest_empty_state_shares": {"O": 0.39, "Si": 0.01, "Hf": 0.17, "Ta": 0.43, "Pm": 0.01}, "threshold_shift_V": -0.711, "largest_force_left_eV_per_angstrom": 0.087, "dopants": {"Pm": {"effective_coordination_number": 6.45, "oxygen_bond_angstrom": 2.425, "share_of_its_oxygens_on_Si": 0.4, "share_of_its_oxygens_on_Hf": 0.6}, "Ta": {"effective_coordination_number": 5.52, "oxygen_bond_angstrom": 1.975, "share_of_its_oxygens_on_Si": 0.3, "share_of_its_oxygens_on_Hf": 0.73}}, "Si_O_Si_bridges": 41, "oxygens_on_one_Si": 14, "O_O_bonds": 0}, "structure_from_the_learned_potentials": {"cell_angstrom": [10.5, 10.5, 30.0], "elements": "O O O O Si Si O Si Si Si Si O O Si O O O O Si O O O Si O O O Si Si O Si Si Si Si O O O O Si O O O Si O Si O O O O Si O O O O O O Si Si O Si O O O O O Si O O O O Si O O Hf O O O O O O O O O O O O O O Hf O Hf O Hf O O Hf O O O O O Hf Hf O Hf O O O O O Hf O Hf Hf Hf O Hf O Hf O Hf O O O O O O Hf Hf Hf O Hf O O O Hf Hf Hf O O O O Hf Hf O O O O Ta O Ta O Pm O O O O Ta O O Ta O O O O O O Ta Ta O Pm", "tags": "11100110101111110100100100100100010101110111101110000011010011101010010111211112112221122211221212112121222222211222121212121112221211212112111211111111111111111111111111", "positions_angstrom": [[5.708, 4.026, 15.381], [1.204, 6.403, 17.382], [3.333, 4.43, 15.886], [1.158, 9.436, 7.42], [10.282, 9.322, 8.226], [6.094, 8.402, 13.461], [3.563, 9.79, 10.77], [3.871, 9.848, 6.734], [2.585, 2.953, 15.842], [7.702, 5.45, 6.686], [3.446, 0.36, 9.499], [3.965, 6.998, 10.564], [1.43, 5.873, 11.049], [9.806, 5.221, 13.746], [3.581, 10.41, 13.507], [1.354, 3.325, 10.854], [6.388, 6.367, 6.487], [0.566, 0.896, 11.71], [8.786, 3.986, 9.079], [4.925, 8.612, 6.564], [10.247, 4.606, 9.327], [4.45, 1.598, 9.056], [5.206, 7.167, 7.247], [8.45, 0.321, 11.094], [5.641, 7.363, 8.812], [8.546, 9.056, 5.646], [3.659, 8.309, 11.454], [4.771, 2.083, 7.543], [7.656, 3.997, 5.951], [1.195, 4.692, 10.006], [1.164, 9.407, 5.808], [3.706, 4.853, 8.143], [9.131, 0.048, 6.049], [4.851, 4.886, 9.304], [3.899, 6.18, 7.207], [6.459, 5.87, 11.112], [9.299, 10.493, 7.679], [7.492, 4.731, 11.778], [5.723, 0.586, 11.758], [2.304, 7.929, 12.316], [9.624, 7.906, 7.766], [9.96, 10.182, 11.226], [3.301, 5.627, 13.138], [7.278, 0.208, 12.224], [7.298, 9.13, 12.677], [0.422, 7.996, 5.4], [2.004, 1.086, 9.6], [0.687, 5.998, 13.439], [5.326, 6.276, 10.004], [3.931, 3.467, 7.311], [6.352, 2.299, 7.41], [4.395, 0.877, 6.499], [0.125, 0.099, 5.343], [2.744, 9.601, 5.55], [10.103, 9.173, 12.43], [1.74, 1.799, 11.027], [9.46, 7.758, 6.13], [7.607, 1.235, 13.423], [7.792, 2.586, 6.757], [8.871, 6.288, 5.91], [8.05, 3.803, 10.525], [6.791, 3.843, 12.946], [8.275, 2.764, 15.684], [8.246, 1.367, 5.767], [4.374, 1.026, 12.587], [8.867, 2.793, 7.968], [1.74, 2.281, 14.655], [2.251, 5.004, 8.841], [7.91, 5.144, 8.291], [1.952, 6.297, 12.509], [3.472, 9.816, 8.322], [10.428, 9.528, 9.812], [10.297, 2.426, 15.571], [2.99, 2.781, 21.017], [1.424, 9.677, 24.654], [9.048, 8.619, 15.807], [10.112, 0.462, 15.399], [5.471, 5.925, 16.911], [5.777, 4.799, 19.233], [6.667, 6.179, 24.657], [3.392, 4.363, 18.631], [8.457, 2.792, 21.051], [1.739, 7.927, 22.838], [9.482, 9.682, 24.605], [9.478, 6.186, 24.612], [2.805, 1.323, 18.873], [8.302, 6.218, 20.962], [5.519, 0.93, 24.226], [4.269, 4.437, 22.644], [8.111, 6.183, 23.135], [3.267, 9.638, 20.973], [4.37, 8.083, 20.3], [4.269, 0.93, 22.64], [6.994, 4.432, 22.842], [7.208, 3.308, 19.481], [6.994, 0.931, 22.841], [0.983, 4.039, 19.547], [4.225, 6.189, 24.603], [6.259, 7.864, 19.587], [7.766, 1.398, 19.051], [5.523, 4.431, 24.229], [4.034, 1.0, 20.516], [6.993, 7.931, 22.844], [4.338, 4.225, 20.562], [1.742, 0.93, 22.837], [9.521, 0.931, 22.651], [9.481, 2.681, 24.606], [6.668, 9.681, 24.657], [1.739, 4.433, 22.832], [2.857, 9.679, 23.121], [4.226, 9.682, 24.594], [9.048, 0.754, 20.48], [4.591, 5.73, 14.646], [0.276, 0.929, 24.232], [9.52, 4.433, 22.652], [5.518, 7.93, 24.23], [3.43, 6.188, 20.798], [0.277, 4.43, 24.233], [8.036, 9.611, 21.086], [0.274, 7.928, 24.236], [8.805, 7.247, 17.993], [1.423, 6.176, 24.656], [10.3, 1.406, 17.696], [1.424, 2.683, 24.649], [6.029, 2.774, 17.825], [5.517, 2.572, 20.597], [6.232, 0.688, 17.859], [2.859, 6.181, 23.124], [8.109, 9.681, 23.134], [4.226, 2.682, 24.594], [9.77, 4.804, 20.557], [6.668, 2.681, 24.653], [6.266, 6.952, 14.207], [5.72, 9.4, 14.684], [8.111, 2.681, 23.132], [8.24, 7.931, 19.885], [2.858, 2.682, 23.119], [7.676, 9.938, 17.34], [5.331, 10.451, 19.508], [9.521, 7.928, 22.651], [0.422, 6.414, 20.247], [1.947, 5.93, 19.151], [2.507, 8.171, 16.716], [4.268, 7.929, 22.641], [1.324, 3.158, 16.92], [9.473, 9.733, 19.154], [10.061, 3.67, 14.01], [6.813, 2.599, 14.547], [4.934, 9.792, 17.002], [10.088, 7.166, 16.422], [4.908, 1.862, 13.875], [1.146, 9.786, 13.902], [6.14, 1.212, 15.835], [8.744, 5.481, 12.529], [4.889, 8.278, 12.455], [0.406, 1.449, 20.258], [9.63, 10.086, 17.202], [8.767, 4.364, 18.945], [3.821, 7.284, 15.551], [4.908, 4.247, 17.339], [0.58, 8.93, 17.4], [1.067, 7.798, 15.274], [2.695, 9.976, 15.857], [3.761, 1.97, 16.369], [3.201, 7.672, 18.683], [9.37, 5.88, 15.227], [4.404, 0.287, 15.358], [1.223, 2.255, 18.822], [3.218, 1.78, 11.741], [6.572, 7.988, 16.576]]}, "structure_after_r2SCAN": {"cell_angstrom": [10.5, 10.5, 30.0], "elements": "O O O O Si Si O Si Si Si Si O O Si O O O O Si O O O Si O O O Si Si O Si Si Si Si O O O O Si O O O Si O Si O O O O Si O O O O O O Si Si O Si O O O O O Si O O O O Si O O Hf O O O O O O O O O O O O O O Hf O Hf O Hf O O Hf O O O O O Hf Hf O Hf O O O O O Hf O Hf Hf Hf O Hf O Hf O Hf O O O O O O Hf Hf Hf O Hf O O O Hf Hf Hf O O O O Hf Hf O O O O Ta O Ta O Pm O O O O Ta O O Ta O O O O O O Ta Ta O Pm", "tags": "11100110101111110100100100100100010101110111101110000011010011101010010111211112112221122211221212112121222222211222121212121112221211212112111211111111111111111111111111", "positions_angstrom": [[5.615, 4.331, 15.384], [1.034, 6.848, 17.362], [3.237, 4.766, 15.886], [1.158, 9.436, 7.42], [10.282, 9.322, 8.226], [6.048, 8.665, 13.545], [3.619, 9.885, 10.778], [3.871, 9.848, 6.734], [2.49, 3.288, 15.786], [7.702, 5.45, 6.686], [3.438, 0.382, 9.48], [3.992, 7.103, 10.618], [1.4, 5.935, 11.049], [9.713, 5.565, 13.729], [3.503, 10.645, 13.488], [1.286, 3.373, 10.825], [6.388, 6.367, 6.487], [0.6, 0.944, 11.7], [8.786, 3.986, 9.079], [4.925, 8.612, 6.564], [10.236, 4.651, 9.291], [4.45, 1.598, 9.056], [5.206, 7.167, 7.247], [8.463, 0.483, 11.15], [5.641, 7.363, 8.812], [8.546, 9.056, 5.646], [3.659, 8.42, 11.489], [4.771, 2.083, 7.543], [7.656, 3.997, 5.951], [1.171, 4.754, 9.998], [1.164, 9.407, 5.808], [3.706, 4.853, 8.143], [9.131, 0.048, 6.049], [4.812, 4.923, 9.339], [3.899, 6.18, 7.207], [6.446, 5.952, 11.092], [9.299, 10.493, 7.679], [7.508, 4.869, 11.754], [5.721, 0.774, 11.776], [2.238, 8.109, 12.244], [9.624, 7.906, 7.766], [9.937, 10.247, 11.242], [3.229, 5.855, 13.158], [7.275, 0.424, 12.278], [7.243, 9.344, 12.717], [0.422, 7.996, 5.4], [1.995, 1.115, 9.568], [0.616, 6.299, 13.431], [5.295, 6.323, 10.016], [3.931, 3.467, 7.311], [6.352, 2.299, 7.41], [4.395, 0.877, 6.499], [0.125, 0.099, 5.343], [2.744, 9.601, 5.55], [10.066, 9.296, 12.489], [1.737, 1.868, 10.977], [9.46, 7.758, 6.13], [7.559, 1.454, 13.486], [7.792, 2.586, 6.757], [8.871, 6.288, 5.91], [8.07, 3.874, 10.549], [6.811, 4.033, 12.954], [8.182, 3.038, 15.716], [8.246, 1.367, 5.767], [4.356, 1.22, 12.565], [8.867, 2.793, 7.968], [1.636, 2.648, 14.589], [2.251, 5.004, 8.841], [7.91, 5.144, 8.291], [1.885, 6.49, 12.486], [3.472, 9.816, 8.322], [10.376, 9.564, 9.825], [10.211, 2.744, 15.551], [2.803, 3.315, 20.997], [1.24, 10.208, 24.641], [8.839, 9.036, 15.81], [10.098, 0.776, 15.371], [5.351, 6.327, 16.853], [5.622, 5.24, 19.202], [6.482, 6.71, 24.644], [3.229, 4.854, 18.616], [8.294, 3.291, 21.031], [1.554, 8.458, 22.824], [9.297, 10.213, 24.591], [9.294, 6.717, 24.598], [2.665, 1.846, 18.845], [8.123, 6.735, 20.936], [5.334, 1.46, 24.212], [4.084, 4.967, 22.631], [7.926, 6.713, 23.122], [3.024, 10.178, 20.976], [4.196, 8.697, 20.222], [4.084, 1.46, 22.626], [6.81, 4.962, 22.828], [7.015, 3.721, 19.471], [6.809, 1.461, 22.828], [0.771, 4.53, 19.487], [4.04, 6.72, 24.589], [6.095, 8.347, 19.495], [7.56, 1.806, 19.08], [5.338, 4.962, 24.216], [3.832, 1.515, 20.52], [6.808, 8.462, 22.83], [4.165, 4.749, 20.55], [1.557, 1.46, 22.824], [9.336, 1.462, 22.638], [9.296, 3.211, 24.593], [6.483, 10.212, 24.644], [1.555, 4.964, 22.818], [2.672, 10.209, 23.108], [4.041, 10.213, 24.581], [8.899, 1.227, 20.47], [4.512, 6.077, 14.664], [0.092, 1.46, 24.219], [9.336, 4.964, 22.639], [5.334, 8.461, 24.216], [3.252, 6.705, 20.77], [0.092, 4.96, 24.219], [7.852, 10.11, 21.062], [0.09, 8.459, 24.222], [8.626, 7.694, 17.966], [1.238, 6.706, 24.642], [10.126, 1.84, 17.657], [1.239, 3.214, 24.635], [5.788, 3.132, 17.86], [5.33, 3.057, 20.615], [6.051, 1.039, 17.893], [2.675, 6.711, 23.11], [7.924, 10.212, 23.12], [4.042, 3.212, 24.58], [9.552, 5.294, 20.518], [6.483, 3.211, 24.64], [6.239, 7.265, 14.362], [5.663, 9.715, 14.717], [7.926, 3.211, 23.118], [8.071, 8.437, 19.838], [2.673, 3.213, 23.106], [7.516, 10.295, 17.451], [5.057, 10.806, 19.538], [9.337, 8.458, 22.638], [0.234, 6.894, 20.221], [1.772, 6.423, 19.158], [2.361, 8.542, 16.673], [4.084, 8.46, 22.628], [1.23, 3.515, 16.865], [9.367, 10.196, 19.167], [9.923, 4.021, 14.043], [6.73, 2.875, 14.573], [4.802, 10.093, 17.007], [9.918, 7.585, 16.371], [4.853, 2.088, 13.847], [1.071, 10.123, 13.886], [6.022, 1.527, 15.882], [8.703, 5.736, 12.457], [4.814, 8.402, 12.58], [0.254, 1.919, 20.216], [9.483, 10.487, 17.197], [8.542, 4.825, 18.921], [3.63, 7.61, 15.509], [4.771, 4.672, 17.347], [0.417, 9.341, 17.381], [0.877, 8.236, 15.232], [2.557, 10.327, 15.81], [3.62, 2.254, 16.289], [3.012, 8.178, 18.66], [9.242, 6.298, 15.156], [4.294, 0.588, 15.338], [1.062, 2.745, 18.791], [3.22, 1.93, 11.664], [6.463, 8.384, 16.625]]}, "notes_on_the_results": {"known_limit": "Where our DFT code holds a lanthanide's 4f shell in the core, it uses pslibrary's PAW files with an added f projector. That projector was set by agreement with VASP, so a repeat in VASP isn't wholly independent. "}, "run_times": ["melt and quench of 2 cells with the learned potential PET-MAD, 64 runs (170 atoms): 2,063 to 6,745 s each on 4 vCPUs (AMD EPYC, Intel Xeon).", "r²SCAN relaxation in our DFT code, 128 runs (170 atoms): 132 to 729 s each on 16 vCPUs (AMD EPYC, Intel Xeon).", "HSE06 single point in our DFT code, 4 runs (170 atoms): 686 to 1,830 s each on 16 vCPUs (AMD EPYC, Intel Xeon)."]}